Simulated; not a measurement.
{"material": "amorphous SiO₂/largely crystalline HfO₂ with an oxide layer of Nb, at 10.9×10¹⁴ cations/cm²", "family": "thinner and thicker dipole layers between amorphous silica and largely crystalline hafnia", "design": {"dopant": "Nb", "codopant": null, "share": 50, "cations": 12}, "added_cations_1e14_per_cm2": {"Nb": 10.88}, "method": "Learned potentials made this structure. NEP89 quenched the two films, and PET-MAD relaxed them, and then, with every mass set to 25 u, melted the middle of the stack at 5000 K, held it at 3200 K for 4.5 ps, cooled it to 1400 K in 9 ps and then to 100 K, and relaxed it. r²SCAN at 500 eV (PAW, Γ point, dipole correction) then relaxed it for up to 12 steps, towards 0.12 eV/Å. Atoms tagged 0 stayed where the potentials put them, and those tagged 2 moved as one body. The undoped stacks' and crystalline oxides' values were calculated beforehand in the DFT code, with the same PAW files. A threshold shift is the vacuum step of a blank, which is the same stack with a layer of HfO₂, less this stack's. The blank's layer has as many cations as this one. What HSE06 adds to the blank is taken from a blank with eight. No cell was tested for whether bonds still join the silica to the hafnia.", "check_against_measurements": "At this dose the method failed its check. With La, Al and Y, mean shifts from the blank were 0.37 V off, where predicting no shift gives 0.29, though the three came out in the measured order. From the stack with no layer, which wasn't the check's zero, they were 0.20 V off. The measured values were interpolated or scaled from other doses, and the other elements and quantities are unchecked at this one. No measured shift was compared for Nb.", "limits": "There is no silicon channel, gate metal or fixed charge, and the layer was put at the interface by hand. The potentials have no explicit long-range electrostatics. PET-MAD's energies favour large dipoles more than r²SCAN's do, so it probably exaggerates differences between layers. The slab's free faces can set its gap. The melt's height is fixed by an assumed volume for each oxide, which the added thickness mostly repeats.", "note": "This is one small glass. Its step scatters from glass to glass by 0.6 to 1.2 V, depending on the layer, so only the mean of many is a prediction. A state's shares are as the DFT code divides it among the atoms, and another division would give other shares.", "zero_of_the_shifts": "The blank only adds HfO₂ to HfO₂, which should shift nothing, yet its vacuum step lies 0.41 ± 0.05 V from that of the stack with no layer, for an unknown cause. So the zero of these shifts is unsure by about that much, and those from the blank were mostly more negative than the measured ones.", "threshold_shift_of_all_cells_V": {"mean": -0.447, "standard_error": 0.063, "cells": 127, "mean_from_the_stack_with_no_layer": -0.03}, "r2SCAN": {"vacuum_step_hafnia_less_silica_eV": -0.775, "slab_gap_eV": 2.682, "highest_filled_state_shares": {"O": 0.95, "Si": 0.0, "Hf": 0.05, "Nb": 0.0}, "lowest_empty_state_shares": {"O": 0.3, "Si": 0.0, "Hf": 0.01, "Nb": 0.69}, "threshold_shift_V": -0.273, "largest_force_left_eV_per_angstrom": 0.103, "dopants": {"Nb": {"effective_coordination_number": 4.91, "oxygen_bond_angstrom": 1.931, "share_of_its_oxygens_on_Si": 0.12, "share_of_its_oxygens_on_Hf": 0.56}}, "Si_O_Si_bridges": 45, "oxygens_on_one_Si": 6, "O_O_bonds": 0}, "structure_from_the_learned_potentials": {"cell_angstrom": [10.5, 10.5, 31.0], "elements": "O O Si O O Si O O O O Si Si O Si O O Si Si Si O Si O O O Si Si O O O O Si Si O O O O Si O O O O O Si O Si Si O Si O O O O Si O O O O O O O O Si O Si Si Si O O Si O O O O O Hf O O O O O O Hf Hf Hf Hf O Hf Hf O O O O O O O Hf O Hf O O O O O O Hf O Hf Hf O O Hf O Hf O O O O O Hf Hf Hf O O Hf O O O Hf O O O Hf Hf O O Hf O O O O Hf Hf O O Nb O O O O Nb O O O O Nb Nb O O Nb O O O Nb Nb O O Nb O O Nb O Nb Nb O O O O O O O O O O Nb O O", "tags": "100111001101111001110010100101000110100000010100001100010110011111110101211221212111122111112222212112211222112221221111111122221112212212112222111111111111111111111111111111111111111111", "positions_angstrom": [[10.357, 4.136, 11.264], [4.109, 6.675, 7.2], [1.584, 4.051, 7.723], [2.041, 0.288, 9.118], [7.666, 5.139, 10.745], [1.307, 4.692, 10.814], [2.352, 7.379, 5.446], [8.678, 5.124, 7.34], [3.989, 1.74, 10.098], [8.809, 3.291, 9.427], [1.629, 8.667, 6.167], [8.787, 3.931, 10.925], [1.1, 6.259, 10.962], [1.229, 9.406, 9.106], [2.425, 6.501, 17.085], [1.655, 8.47, 7.793], [7.398, 9.168, 8.256], [4.468, 7.114, 13.487], [9.116, 9.472, 10.575], [4.136, 5.518, 13.437], [3.836, 0.393, 6.025], [2.869, 3.189, 7.255], [5.932, 9.614, 12.262], [0.127, 3.354, 7.559], [4.075, 4.56, 12.134], [7.943, 5.652, 5.976], [7.91, 9.407, 5.156], [10.191, 9.902, 9.416], [6.96, 10.434, 7.336], [4.363, 9.705, 9.998], [5.672, 6.67, 7.62], [6.789, 10.482, 5.715], [5.194, 10.15, 5.475], [3.223, 9.973, 12.364], [4.334, 7.7, 11.955], [5.534, 3.272, 6.381], [0.775, 7.728, 11.432], [0.074, 8.82, 5.679], [6.182, 8.06, 8.315], [6.534, 6.389, 6.288], [7.602, 4.289, 5.104], [2.514, 9.981, 5.773], [3.943, 3.288, 6.025], [4.802, 3.094, 12.219], [9.007, 8.393, 5.882], [4.492, 9.262, 11.565], [3.984, 0.674, 7.63], [2.973, 6.073, 6.194], [8.116, 2.613, 7.006], [3.692, 1.853, 5.271], [5.851, 7.44, 14.209], [1.728, 4.295, 9.319], [9.042, 3.619, 7.854], [3.614, 4.779, 5.371], [7.008, 1.477, 5.071], [4.946, 5.351, 11.002], [8.846, 6.849, 5.329], [2.524, 4.257, 11.782], [8.335, 3.131, 12.29], [8.65, 8.45, 7.48], [5.913, 5.393, 8.588], [3.641, 0.46, 9.193], [8.617, 10.402, 11.818], [7.07, 0.27, 12.221], [5.283, 2.318, 10.861], [6.182, 4.88, 10.074], [3.666, 5.626, 19.09], [6.026, 3.301, 9.845], [7.038, 2.917, 5.84], [7.711, 9.406, 9.787], [1.665, 5.462, 6.945], [6.431, 1.246, 11.123], [0.454, 5.99, 25.923], [6.28, 2.402, 18.346], [2.737, 0.909, 21.826], [8.094, 7.731, 23.914], [5.374, 0.736, 24.109], [0.497, 10.286, 14.053], [8.138, 2.479, 25.869], [6.545, 6.123, 22.192], [0.448, 2.49, 25.928], [5.212, 2.34, 20.305], [0.045, 9.327, 20.528], [7.785, 7.229, 18.545], [2.665, 7.855, 21.828], [0.447, 9.493, 25.929], [6.846, 4.231, 25.496], [7.84, 7.715, 21.853], [1.445, 9.121, 16.165], [4.761, 2.468, 16.134], [3.849, 6.239, 22.115], [4.799, 8.008, 16.754], [8.094, 4.228, 23.911], [8.138, 9.476, 25.875], [5.373, 4.236, 24.106], [1.596, 7.741, 25.5], [0.123, 0.738, 24.112], [10.061, 5.943, 20.375], [2.844, 7.747, 23.913], [6.886, 2.43, 21.6], [9.608, 10.263, 16.8], [8.094, 0.728, 23.916], [5.373, 7.739, 24.108], [5.914, 6.366, 18.578], [6.601, 8.393, 15.772], [0.121, 7.74, 24.113], [4.258, 2.486, 24.395], [6.844, 7.731, 25.499], [0.769, 8.698, 18.522], [0.879, 0.448, 19.408], [1.594, 0.741, 25.503], [8.143, 5.975, 25.869], [9.509, 2.485, 24.398], [7.948, 5.78, 20.07], [5.697, 2.484, 25.923], [2.889, 9.492, 25.874], [3.465, 3.009, 19.24], [9.139, 1.958, 18.362], [5.171, 6.204, 20.572], [7.599, 0.66, 17.944], [7.592, 4.412, 21.672], [9.253, 9.389, 22.272], [9.392, 3.929, 20.567], [7.86, 0.673, 21.853], [2.845, 4.239, 23.91], [2.894, 5.991, 25.864], [2.892, 2.494, 25.872], [9.511, 5.985, 24.397], [8.142, 9.197, 14.663], [6.612, 9.522, 22.165], [4.204, 2.271, 22.146], [9.507, 9.488, 24.401], [6.843, 0.731, 25.5], [3.13, 0.298, 17.674], [5.701, 5.984, 25.92], [4.261, 5.988, 24.392], [3.332, 0.289, 14.812], [0.123, 4.236, 24.112], [7.536, 9.16, 18.013], [9.219, 6.064, 22.258], [1.599, 4.238, 25.498], [4.257, 9.488, 24.399], [5.696, 9.484, 25.927], [2.844, 0.745, 23.917], [8.078, 2.649, 14.141], [0.863, 1.637, 16.704], [0.916, 7.412, 20.991], [6.482, 0.434, 19.972], [9.348, 2.096, 22.225], [4.436, 6.338, 17.388], [0.681, 2.996, 18.907], [7.185, 1.031, 13.648], [9.698, 8.1, 11.207], [1.279, 2.136, 21.357], [0.765, 7.321, 17.183], [6.608, 3.503, 16.754], [3.333, 7.932, 14.371], [8.31, 4.177, 17.201], [10.082, 3.144, 17.049], [6.439, 7.977, 20.291], [4.042, 9.517, 22.305], [1.679, 8.599, 10.414], [5.25, 9.526, 20.746], [9.868, 9.324, 15.229], [5.197, 4.914, 16.501], [5.984, 10.389, 16.462], [10.19, 2.155, 20.379], [9.112, 0.439, 20.28], [1.387, 5.03, 20.195], [1.25, 0.071, 17.59], [9.955, 6.454, 18.291], [4.342, 0.748, 16.276], [2.262, 9.412, 13.883], [9.063, 7.953, 20.163], [6.91, 3.876, 14.74], [7.564, 6.961, 16.592], [3.963, 8.115, 20.232], [7.549, 1.882, 16.172], [10.187, 7.443, 15.64], [9.678, 2.972, 15.117], [0.977, 4.414, 17.072], [4.02, 0.503, 20.257], [1.184, 8.066, 12.935], [2.199, 4.259, 18.781], [5.746, 4.291, 20.55], [1.568, 9.699, 21.785]]}, "structure_after_r2SCAN": {"cell_angstrom": [10.5, 10.5, 31.0], "elements": "O O Si O O Si O O O O Si Si O Si O O Si Si Si O Si O O O Si Si O O O O Si Si O O O O Si O O O O O Si O Si Si O Si O O O O Si O O O O O O O O Si O Si Si Si O O Si O O O O O Hf O O O O O O Hf Hf Hf Hf O Hf Hf O O O O O O O Hf O Hf O O O O O O Hf O Hf Hf O O Hf O Hf O O O O O Hf Hf Hf O O Hf O O O Hf O O O Hf Hf O O Hf O O O O Hf Hf O O Nb O O O O Nb O O O O Nb Nb O O Nb O O O Nb Nb O O Nb O O Nb O Nb Nb O O O O O O O O O O Nb O O", "tags": "100111001101111001110010100101000110100000010100001100010110011111110101211221212111122111112222212112211222112221221111111122221112212212112222111111111111111111111111111111111111111111", "positions_angstrom": [[10.352, 4.279, 11.207], [4.109, 6.675, 7.2], [1.584, 4.051, 7.723], [2.11, 0.225, 9.199], [7.634, 5.127, 10.752], [1.377, 4.676, 10.86], [2.352, 7.379, 5.446], [8.678, 5.124, 7.34], [4.1, 1.658, 10.111], [8.82, 3.305, 9.419], [1.629, 8.667, 6.167], [8.8, 3.959, 10.906], [1.394, 6.21, 11.314], [1.272, 9.36, 9.137], [2.572, 6.313, 17.175], [1.655, 8.47, 7.793], [7.398, 9.168, 8.256], [4.534, 7.024, 13.407], [9.166, 9.342, 10.558], [4.171, 5.432, 13.367], [3.836, 0.393, 6.025], [2.869, 3.189, 7.255], [6.005, 9.595, 12.253], [0.127, 3.354, 7.559], [4.096, 4.416, 12.106], [7.943, 5.652, 5.976], [7.91, 9.407, 5.156], [10.242, 9.858, 9.444], [6.96, 10.434, 7.336], [4.464, 9.632, 9.949], [5.672, 6.67, 7.62], [6.789, 10.482, 5.715], [5.194, 10.15, 5.475], [3.302, 9.867, 12.292], [4.494, 7.619, 11.874], [5.534, 3.272, 6.381], [0.822, 7.679, 11.484], [0.074, 8.82, 5.679], [6.182, 8.06, 8.315], [6.534, 6.389, 6.288], [7.602, 4.289, 5.104], [2.514, 9.981, 5.773], [3.943, 3.288, 6.025], [4.928, 3.006, 12.21], [9.007, 8.393, 5.882], [4.597, 9.192, 11.52], [3.984, 0.674, 7.63], [2.973, 6.073, 6.194], [8.116, 2.613, 7.006], [3.692, 1.853, 5.271], [5.904, 7.354, 14.165], [1.719, 4.386, 9.314], [9.042, 3.619, 7.854], [3.614, 4.779, 5.371], [7.008, 1.477, 5.071], [4.878, 5.226, 10.928], [8.846, 6.849, 5.329], [2.564, 4.008, 11.748], [8.418, 3.092, 12.236], [8.65, 8.45, 7.48], [5.913, 5.393, 8.588], [3.709, 0.4, 9.199], [8.712, 10.25, 11.831], [7.182, 0.215, 12.208], [5.409, 2.244, 10.841], [6.172, 4.83, 10.052], [3.879, 5.674, 19.09], [6.092, 3.248, 9.801], [7.038, 2.917, 5.84], [7.752, 9.354, 9.784], [1.665, 5.462, 6.945], [6.589, 1.198, 11.082], [0.602, 6.04, 25.85], [6.403, 2.365, 18.216], [2.92, 0.951, 21.756], [8.242, 7.781, 23.841], [5.522, 0.786, 24.036], [0.684, 10.418, 14.111], [8.287, 2.529, 25.796], [6.738, 6.134, 22.134], [0.597, 2.54, 25.855], [5.352, 2.399, 20.196], [0.214, 9.364, 20.444], [7.971, 7.24, 18.47], [2.842, 7.909, 21.754], [0.595, 9.542, 25.856], [6.994, 4.28, 25.423], [8.015, 7.747, 21.789], [1.641, 9.064, 16.055], [5.013, 2.451, 15.906], [4.017, 6.295, 22.057], [4.896, 8.016, 16.665], [8.242, 4.278, 23.838], [8.287, 9.526, 25.802], [5.522, 4.286, 24.033], [1.744, 7.791, 25.427], [0.272, 0.788, 24.039], [10.241, 5.983, 20.32], [2.992, 7.797, 23.84], [7.032, 2.443, 21.474], [9.767, 10.201, 16.706], [8.242, 0.777, 23.843], [5.522, 7.789, 24.035], [6.088, 6.439, 18.539], [6.732, 8.345, 15.669], [0.27, 7.79, 24.04], [4.406, 2.536, 24.322], [6.993, 7.781, 25.426], [0.979, 8.688, 18.428], [1.023, 0.469, 19.258], [1.742, 0.79, 25.43], [8.292, 6.025, 25.796], [9.658, 2.535, 24.325], [8.125, 5.826, 20.009], [5.846, 2.534, 25.85], [3.038, 9.542, 25.801], [3.622, 3.109, 19.053], [9.293, 1.977, 18.298], [5.35, 6.23, 20.538], [7.767, 0.653, 17.856], [7.775, 4.423, 21.598], [9.42, 9.429, 22.189], [9.574, 3.979, 20.473], [8.043, 0.724, 21.78], [2.993, 4.288, 23.837], [3.043, 6.041, 25.791], [3.04, 2.544, 25.799], [9.66, 6.034, 24.324], [8.302, 9.122, 14.57], [6.765, 9.582, 22.107], [4.348, 2.349, 22.041], [9.656, 9.537, 24.328], [6.991, 0.781, 25.428], [3.316, 0.356, 17.546], [5.849, 6.034, 25.847], [4.41, 6.037, 24.319], [3.6, 0.192, 14.714], [0.272, 4.285, 24.039], [7.718, 9.152, 17.941], [9.398, 6.104, 22.186], [1.747, 4.288, 25.425], [4.405, 9.538, 24.326], [5.844, 9.534, 25.854], [2.993, 0.795, 23.844], [8.22, 2.622, 14.093], [0.987, 1.611, 16.614], [1.09, 7.452, 20.937], [6.665, 0.427, 19.857], [9.492, 2.174, 22.135], [4.616, 6.358, 17.381], [0.838, 3.069, 18.762], [7.313, 0.989, 13.62], [9.742, 7.912, 11.078], [1.451, 2.142, 21.212], [0.936, 7.283, 17.131], [6.76, 3.517, 16.662], [3.343, 7.822, 14.217], [8.454, 4.184, 17.135], [10.215, 3.14, 16.941], [6.618, 8.011, 20.253], [4.202, 9.578, 22.232], [1.713, 8.491, 10.407], [5.435, 9.571, 20.679], [10.03, 9.291, 15.128], [5.321, 4.876, 16.524], [6.189, 10.361, 16.379], [10.369, 2.211, 20.25], [9.303, 0.482, 20.213], [1.557, 5.103, 20.035], [1.446, 0.063, 17.474], [10.099, 6.477, 18.212], [4.571, 0.752, 16.163], [2.373, 9.417, 13.87], [9.248, 7.984, 20.088], [7.083, 3.896, 14.684], [7.674, 6.93, 16.511], [4.138, 8.177, 20.158], [7.766, 1.872, 16.098], [10.336, 7.412, 15.63], [9.835, 2.981, 14.983], [1.056, 4.43, 16.887], [4.185, 0.558, 20.18], [1.033, 8.232, 12.976], [2.357, 4.372, 18.593], [5.949, 4.327, 20.447], [1.746, 9.753, 21.662]]}, "run_times": ["melt and quench of 2 cells with the learned potential PET-MAD, 64 runs (186 atoms): 3,165 to 6,610 s each on 4 vCPUs (AMD EPYC, Intel Xeon).", "r²SCAN relaxation, 128 runs (186 atoms): 113 to 1,153 s each on 16 vCPUs (AMD EPYC, Intel Xeon).", "HSE06 single point, 4 runs (186 atoms): 591 to 1,228 s each on 16 vCPUs (AMD EPYC, Intel Xeon)."]}